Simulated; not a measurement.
{"material": "amorphous SiO₂/largely crystalline HfO₂ with an oxide layer of 50% Mg and 50% Zr", "family": "dipole layers between amorphous silica and largely crystalline hafnia", "design": {"dopant": "Zr", "codopant": "Mg", "share": 50}, "added_cations_1e14_per_cm2": {"Mg": 3.63, "Zr": 3.63}, "method": "Learned potentials made this structure. NEP89 quenched the two films, and PET-MAD relaxed them, and then, with every mass set to 25 u, melted the middle of the stack at 5000 K, held it at 3200 K for 4.5 ps, cooled it to 1400 K in 9 ps and then to 100 K, and relaxed it. r²SCAN at 500 eV (PAW, Γ point, dipole correction) then relaxed it for up to 12 steps, towards 0.12 eV/Å. Atoms tagged 0 stayed where the potentials put them, and those tagged 2 moved as one body. The undoped stacks' and crystalline oxides' values were calculated beforehand in the DFT code, with the same PAW files. A threshold shift is the vacuum step of a blank, which is the same stack with a layer of HfO₂, less this stack's.", "check_against_measurements": "This method missed its check: for six elements, differences between mean shifts were 0.32 V off, where 0.25 was allowed and predicting no change gives 0.44. That supports a large change's direction, and not its size. The other quantities are unchecked. No measured shift was compared for Zr.", "limits": "There is no silicon channel, gate metal or fixed charge, and the layer was put at the interface by hand. The potentials have no explicit long-range electrostatics. PET-MAD's energies favour large dipoles more than r²SCAN's do, so it probably exaggerates differences between layers. The slab's free faces can set its gap. The melt's height is fixed by an assumed volume for each oxide, which the added thickness mostly repeats.", "note": "This is one small glass. Its step scatters from glass to glass by 0.6 to 1.2 V, depending on the layer, so only the mean of many is a prediction. A state's shares are as the DFT code divides it among the atoms, and another division would give other shares.", "zero_of_the_shifts": "The blank only adds HfO₂ to HfO₂, which should shift nothing, yet its vacuum step lies 0.26 ± 0.05 V from that of the stack with no layer, for an unknown cause. So the zero of these shifts is unsure by about that much, and those from the blank were mostly more negative than the measured ones. This layer's mean shift is negative from the blank and positive from the stack with no layer, so the calculation doesn't show which way it moves a threshold.", "threshold_shift_of_all_cells_V": {"mean": -0.186, "standard_error": 0.068, "cells": 127, "mean_from_the_stack_with_no_layer": 0.075}, "r2SCAN": {"vacuum_step_hafnia_less_silica_eV": -1.369, "slab_gap_eV": 4.391, "highest_filled_state_shares": {"O": 0.95, "Si": 0.03, "Hf": 0.0, "Zr": 0.0, "Mg": 0.02}, "lowest_empty_state_shares": {"O": 0.32, "Si": 0.01, "Hf": 0.11, "Zr": 0.55, "Mg": 0.01}, "threshold_shift_V": 0.403, "largest_force_left_eV_per_angstrom": 0.066, "dopants": {"Mg": {"effective_coordination_number": 4.45, "oxygen_bond_angstrom": 2.027, "share_of_its_oxygens_on_Si": 0.39, "share_of_its_oxygens_on_Hf": 0.78}, "Zr": {"effective_coordination_number": 5.45, "oxygen_bond_angstrom": 2.094, "share_of_its_oxygens_on_Si": 0.45, "share_of_its_oxygens_on_Hf": 0.64}}, "Si_O_Si_bridges": 40, "oxygens_on_one_Si": 16, "O_O_bonds": 0}, "HSE06_on_that_structure": {"vacuum_step_hafnia_less_silica_eV": -1.473, "slab_gap_eV": 5.572}, "structure_from_the_learned_potentials": {"cell_angstrom": [10.5, 10.5, 29.0], "elements": "O Si Si Si O O O Si O O O O O O O Si O O Si Si O O Si O O Si O O Si O Si O Si O Si O O O Si O O O O O Si Si O O O Si O O O O Si O O Si O O O O O Si O Si O Si Si Si O O O O Hf O O O Hf Hf O Hf O Hf Hf O O Hf O O O O Hf O O O O Hf Hf O O O Hf O O Hf O O O O Hf O Hf Hf O O Hf Hf Hf O O O O O O O O O Hf O O Hf Hf Hf Hf O O O O Hf O O O O Zr Zr Mg O O O O Mg O O O Zr O O O Mg O Mg Zr O", "tags": "00010101100101010011101101110001011110000001000010010101011110101100010112121211111222221212111212222222112122211212121121221211112122121122211111111111111111111111", "positions_angstrom": [[7.743, 0.365, 5.789], [9.655, 6.299, 8.408], [7.18, 1.645, 6.664], [8.035, 7.298, 11.019], [1.966, 5.513, 5.991], [2.683, 3.876, 9.981], [10.245, 7.582, 7.623], [2.56, 9.319, 10.538], [1.686, 8.292, 11.34], [6.762, 8.245, 5.595], [7.498, 1.3, 8.242], [10.024, 0.186, 10.614], [8.402, 5.485, 7.757], [4.155, 6.238, 15.04], [0.429, 5.288, 8.33], [9.58, 0.359, 14.205], [3.124, 0.401, 7.016], [3.268, 7.054, 7.753], [2.378, 7.216, 18.515], [1.78, 3.662, 11.315], [6.541, 7.826, 10.647], [9.973, 4.476, 6.038], [4.952, 7.599, 10.986], [4.575, 7.081, 12.498], [5.882, 6.712, 7.582], [7.794, 5.065, 13.28], [8.839, 8.572, 11.665], [7.421, 10.343, 10.358], [1.796, 0.036, 7.885], [5.55, 1.588, 6.465], [4.544, 6.226, 8.34], [0.942, 4.976, 11.829], [3.195, 3.532, 8.432], [9.014, 6.725, 9.855], [10.445, 5.085, 13.104], [8.638, 0.615, 15.485], [10.012, 6.631, 13.312], [1.057, 1.199, 8.78], [6.973, 10.341, 8.791], [4.412, 6.795, 5.455], [4.245, 4.676, 7.958], [9.366, 8.758, 5.603], [4.045, 2.17, 8.541], [3.678, 1.65, 14.881], [7.913, 9.271, 6.184], [8.308, 4.665, 6.36], [7.144, 5.593, 5.556], [2.264, 9.379, 8.931], [2.165, 0.355, 11.036], [2.872, 6.86, 6.176], [5.365, 10.351, 8.433], [4.557, 6.43, 9.935], [7.734, 9.245, 7.832], [4.159, 8.986, 10.735], [6.051, 6.814, 5.97], [0.649, 2.54, 10.989], [7.751, 3.126, 6.334], [8.7, 10.178, 11.358], [0.944, 9.323, 18.269], [0.083, 6.869, 15.86], [9.082, 4.173, 12.855], [1.903, 3.441, 7.42], [7.685, 6.234, 12.174], [0.908, 4.65, 6.897], [2.514, 3.18, 12.696], [3.769, 7.377, 13.878], [0.64, 10.018, 6.914], [0.274, 8.526, 6.423], [4.538, 0.976, 7.583], [0.852, 1.072, 10.38], [1.712, 7.989, 5.785], [8.662, 0.368, 12.83], [3.952, 9.765, 17.666], [2.236, 5.768, 21.723], [9.97, 2.306, 19.27], [10.209, 2.273, 21.517], [6.091, 0.516, 20.002], [2.237, 9.269, 21.726], [4.827, 2.125, 19.485], [4.752, 5.75, 19.452], [6.245, 3.895, 16.317], [10.03, 5.642, 19.264], [0.343, 1.377, 14.137], [3.702, 9.268, 23.124], [6.367, 0.525, 22.022], [7.482, 2.276, 21.724], [4.954, 5.774, 21.54], [6.367, 7.522, 22.022], [5.803, 0.635, 16.035], [4.997, 0.522, 23.496], [3.639, 7.703, 19.422], [7.812, 4.025, 23.541], [9.887, 9.421, 19.405], [6.13, 4.114, 19.855], [0.895, 3.991, 19.822], [7.479, 9.274, 21.727], [0.653, 5.026, 17.501], [3.702, 2.267, 23.124], [8.959, 2.273, 23.105], [10.251, 7.523, 23.471], [7.811, 0.526, 23.54], [10.208, 5.772, 21.517], [3.701, 5.768, 23.122], [4.954, 9.273, 21.541], [3.073, 5.735, 18.103], [2.192, 0.454, 18.267], [2.554, 7.517, 23.54], [8.845, 2.854, 17.399], [2.554, 4.018, 23.54], [4.998, 7.519, 23.497], [1.122, 0.518, 22.005], [5.99, 5.901, 17.83], [8.969, 7.6, 15.151], [1.122, 4.018, 22.002], [9.015, 8.673, 16.965], [2.554, 0.517, 23.545], [7.312, 4.0, 18.171], [8.959, 5.772, 23.104], [2.249, 3.764, 18.171], [3.686, 3.914, 19.622], [10.252, 4.02, 23.473], [8.986, 7.552, 19.438], [10.25, 0.522, 23.472], [4.998, 4.021, 23.498], [6.146, 7.514, 19.824], [4.955, 2.275, 21.541], [6.355, 2.144, 18.094], [3.561, 0.5, 19.786], [5.011, 9.399, 19.386], [4.145, 8.848, 14.397], [2.237, 2.266, 21.726], [7.444, 7.528, 18.023], [1.122, 7.519, 22.002], [8.958, 9.272, 23.104], [3.966, 10.283, 15.712], [7.481, 5.773, 21.725], [2.205, 7.645, 16.954], [8.834, 4.011, 19.671], [7.812, 7.522, 23.539], [6.367, 4.024, 22.023], [10.207, 9.272, 21.517], [0.734, 0.604, 19.932], [8.851, 0.545, 18.882], [6.3, 4.661, 13.662], [1.967, 2.555, 14.478], [6.074, 5.638, 15.481], [4.96, 2.445, 16.237], [2.6, 3.949, 16.025], [2.151, 7.144, 14.003], [1.993, 0.024, 16.189], [8.573, 5.664, 17.674], [0.707, 8.059, 12.881], [6.64, 9.39, 18.039], [7.017, 7.431, 15.909], [0.994, 2.143, 17.924], [1.939, 5.92, 15.783], [0.595, 4.503, 14.532], [10.133, 9.248, 14.361], [3.602, 2.139, 17.759], [0.741, 8.935, 16.356], [8.258, 5.563, 14.839], [9.638, 4.578, 16.234], [7.5, 0.617, 17.135], [1.127, 7.053, 19.569]]}, "structure_after_r2SCAN": {"cell_angstrom": [10.5, 10.5, 29.0], "elements": "O Si Si Si O O O Si O O O O O O O Si O O Si Si O O Si O O Si O O Si O Si O Si O Si O O O Si O O O O O Si Si O O O Si O O O O Si O O Si O O O O O Si O Si O Si Si Si O O O O Hf O O O Hf Hf O Hf O Hf Hf O O Hf O O O O Hf O O O O Hf Hf O O O Hf O O Hf O O O O Hf O Hf Hf O O Hf Hf Hf O O O O O O O O O Hf O O Hf Hf Hf Hf O O O O Hf O O O O Zr Zr Mg O O O O Mg O O O Zr O O O Mg O Mg Zr O", "tags": "00010101100101010011101101110001011110000001000010010101011110101100010112121211111222221212111212222222112122211212121121221211112122121122211111111111111111111111", "positions_angstrom": [[7.743, 0.365, 5.789], [9.655, 6.299, 8.408], [7.18, 1.645, 6.664], [8.049, 7.27, 10.993], [1.966, 5.513, 5.991], [2.725, 3.84, 9.97], [10.245, 7.582, 7.623], [2.605, 9.266, 10.51], [1.768, 8.152, 11.221], [6.762, 8.245, 5.595], [7.498, 1.3, 8.242], [10.058, 0.096, 10.548], [8.402, 5.485, 7.757], [4.251, 6.029, 14.88], [0.429, 5.288, 8.33], [9.786, 0.254, 14.062], [3.124, 0.401, 7.016], [3.268, 7.054, 7.753], [2.606, 6.993, 18.258], [1.872, 3.566, 11.307], [6.569, 7.793, 10.583], [9.973, 4.476, 6.038], [4.993, 7.557, 10.936], [4.662, 6.904, 12.388], [5.882, 6.712, 7.582], [7.883, 4.931, 13.119], [8.826, 8.543, 11.657], [7.432, 10.336, 10.352], [1.796, 0.036, 7.885], [5.55, 1.588, 6.465], [4.544, 6.226, 8.34], [1.091, 4.915, 11.783], [3.195, 3.532, 8.432], [9.052, 6.708, 9.858], [10.522, 4.991, 12.982], [8.929, 0.509, 15.385], [10.086, 6.549, 13.178], [1.057, 1.199, 8.78], [6.973, 10.341, 8.791], [4.412, 6.795, 5.455], [4.245, 4.676, 7.958], [9.366, 8.758, 5.603], [4.045, 2.17, 8.541], [4.086, 1.483, 14.609], [7.913, 9.271, 6.184], [8.308, 4.665, 6.36], [7.144, 5.593, 5.556], [2.264, 9.379, 8.931], [2.173, 0.275, 11.052], [2.872, 6.86, 6.176], [5.365, 10.351, 8.433], [4.558, 6.395, 9.916], [7.734, 9.245, 7.832], [4.208, 8.957, 10.732], [6.051, 6.814, 5.97], [0.703, 2.474, 11.009], [7.751, 3.126, 6.334], [8.731, 10.141, 11.316], [1.093, 9.208, 17.789], [0.213, 6.843, 15.74], [9.177, 4.1, 12.611], [1.903, 3.441, 7.42], [7.71, 6.207, 12.142], [0.908, 4.65, 6.897], [2.666, 3.051, 12.632], [3.87, 7.188, 13.759], [0.64, 10.018, 6.914], [0.274, 8.526, 6.423], [4.538, 0.976, 7.583], [0.876, 1.014, 10.379], [1.712, 7.989, 5.785], [8.757, 0.339, 12.778], [4.099, 9.536, 17.385], [2.491, 5.519, 21.436], [10.215, 2.092, 19.006], [10.464, 2.023, 21.229], [6.317, 0.26, 19.712], [2.492, 9.019, 21.439], [5.102, 1.889, 19.186], [4.968, 5.491, 19.194], [6.558, 3.695, 16.074], [10.232, 5.427, 19.015], [0.553, 1.238, 13.93], [3.958, 9.018, 22.836], [6.622, 0.275, 21.734], [7.737, 2.026, 21.437], [5.21, 5.524, 21.252], [6.622, 7.273, 21.735], [6.135, 0.309, 15.778], [5.253, 0.272, 23.209], [3.859, 7.464, 19.175], [8.068, 3.775, 23.253], [10.144, 9.185, 19.064], [6.365, 3.857, 19.575], [1.138, 3.767, 19.535], [7.735, 9.024, 21.439], [0.864, 4.865, 17.252], [3.958, 2.017, 22.836], [9.214, 2.023, 22.817], [10.507, 7.273, 23.184], [8.066, 0.276, 23.252], [10.463, 5.522, 21.229], [3.957, 5.518, 22.834], [5.209, 9.023, 21.253], [3.262, 5.504, 17.887], [2.42, 0.256, 17.963], [2.81, 7.267, 23.253], [9.202, 2.728, 17.202], [2.81, 3.768, 23.252], [5.253, 7.269, 23.21], [1.378, 0.268, 21.717], [6.146, 5.667, 17.564], [9.113, 7.45, 14.951], [1.378, 3.768, 21.714], [8.992, 8.656, 16.846], [2.809, 0.268, 23.257], [7.578, 3.723, 17.922], [9.214, 5.522, 22.817], [2.49, 3.532, 17.907], [3.929, 3.657, 19.345], [10.508, 3.77, 23.185], [9.214, 7.324, 19.183], [10.505, 0.273, 23.185], [5.253, 3.772, 23.21], [6.367, 7.221, 19.588], [5.21, 2.025, 21.253], [6.645, 1.87, 17.808], [3.78, 0.292, 19.5], [5.153, 9.17, 19.135], [4.331, 8.652, 14.206], [2.492, 2.017, 21.438], [7.606, 7.271, 17.846], [1.377, 7.269, 21.714], [9.214, 9.022, 22.817], [4.273, 10.117, 15.461], [7.737, 5.523, 21.438], [2.457, 7.435, 16.708], [9.071, 3.79, 19.466], [8.068, 7.273, 23.251], [6.622, 3.774, 21.735], [10.463, 9.023, 21.229], [1.0, 0.331, 19.631], [9.074, 0.335, 18.689], [6.408, 4.475, 13.495], [2.278, 2.234, 14.378], [6.212, 5.457, 15.313], [5.42, 2.156, 15.984], [2.732, 3.731, 15.786], [2.244, 7.059, 13.896], [2.278, -0.014, 15.792], [8.761, 5.452, 17.457], [0.81, 7.945, 12.751], [6.686, 9.066, 17.811], [7.175, 7.237, 15.712], [1.247, 1.93, 17.654], [2.046, 5.701, 15.594], [0.634, 4.425, 14.409], [10.317, 9.135, 14.19], [3.885, 1.918, 17.452], [1.141, 8.778, 15.898], [8.395, 5.389, 14.668], [9.805, 4.332, 16.019], [7.774, 0.134, 16.952], [1.33, 6.923, 19.286]]}, "run_times": ["melt and quench of 2 cells with the learned potential PET-MAD, 64 runs (164 atoms): 2,145 to 4,724 s each on 4 vCPUs (AMD EPYC, Intel Xeon).", "r²SCAN relaxation, 127 runs (164 atoms): 98 to 1,416 s each on 16 vCPUs (AMD EPYC, Intel Xeon).", "HSE06 single point, 4 runs (164 atoms): 370 to 740 s each on 16 vCPUs (AMD EPYC, Intel Xeon)."]}